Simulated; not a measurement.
{"formula": "Cs2LiTlCl6", "space_group": "Fm-3m", "property": "orbital make-up of the electronic states", "method": {"name": "r²SCAN+rVV10, with Löwdin's projections of the states", "program": "our DFT code", "known_error": "In our tests on 61 crystals, our DFT code and VASP agreed within 0.05 eV on a centre and 1 point on a share nine times in ten, but another choice of orbitals often changes a share by 10 to 60% of itself, and typically moves a centre by 0.1 eV, or by 0.3 for an early metal's d and 0.7 for a metal's p."}, "notes": ["Our DFT code projects the states on free atoms' orbitals, made orthogonal by Löwdin's method, and our own script averages over energy, so counts and shares are approximate.", "A shell's centre is the mean energy of the middle 80% of its filled states, over all its element's atoms, and its marks are the means around their 10% and 90% points. Its count includes its share of the bonds, so a formally empty shell has one too.", "Energies are from the valence-band top, and states are counted down to −17 eV. A shell may have gaps between its marks, so its centre is a mean and needn't be a level. Weight in a distant band can pull a mark far out, and the centre too.", "The shares of the highest filled and the lowest empty state are means over any states that are degenerate with them. Those within 0.3 eV can differ, since a flatter band nearby can outweigh that state.", "The rest of the states lies in shells that aren't named, such as most elements' outer s, or in no orbital, as between the atoms. Most metals' empty p shells aren't projected on, so their neighbours' counts and shares take in part of that weight.", "The empty d shell of Cs isn't projected on, so the other atoms' shares take in part of that weight.", "These states are calculated without spin–orbit coupling, which would split Cs 5p and Tl 6p.", "The remaining notes are on the crystal's structure and ground state.", "The gap of a halide in r²SCAN+rVV10 is typically 25 to 35% too narrow, by our tests."], "values": {"filled_shells": {"Cs 5p": {"electrons_per_atom": 6.0, "centre_eV": -5.63, "lower_mark_eV": -5.7, "upper_mark_eV": -5.3}, "Tl 6s": {"electrons_per_atom": 1.0, "centre_eV": -5.74, "lower_mark_eV": -12.7, "upper_mark_eV": -5.0}, "Tl 6p": {"electrons_per_atom": 1.4, "centre_eV": null, "lower_mark_eV": null, "upper_mark_eV": -1.8}, "Cl 3p": {"electrons_per_atom": 5.6, "centre_eV": -1.02, "lower_mark_eV": -2.9, "upper_mark_eV": -0.2}}, "shares_within_0.3_eV_of_the_valence_band_top_percent": {"Cl 3p": 98, "the rest": 2}, "shares_within_0.3_eV_of_the_conduction_band_bottom_percent": {"Tl 6s": 45, "Cl 3p": 37, "the rest": 18}, "shares_of_the_highest_filled_state_percent": {"Cl 3p": 100}, "shares_of_the_lowest_empty_state_percent": {"Tl 6s": 46, "Cl 3p": 32, "the rest": 22}}, "structure": {"cell": {"a": 10.329}, "sites": [["Cs", "8c", 0.25, 0.25, 0.25], ["Li", "4a", 0, 0, 0], ["Tl", "4b", 0.5, 0.5, 0.5], ["Cl", "24e", 0.2488, 0, 0]], "relaxed_in": "r²SCAN+rVV10", "starting_structure": "a calculated one from the Materials Project"}, "ground_state": {"method": "r²SCAN+rVV10", "program": "our DFT code", "energy_above_hull_meV_per_atom": 0, "magnetic_order": "none"}, "notes_on_the_results": {"notes": ["Part of Tl 6p lies far down, among the s bands, which pull its lower mark down to −13.5 eV, and can pull its centre too, which comes out at −6.73 eV, so neither is given as a value.", "The highest energy at which Cs 5p holds most of the states is −5.49 eV, with no empty range between that and the next filled states."]}, "run_times": {"this_property": ["Our DFT code, r²SCAN+rVV10 single point with density of states (10 atoms, 5×5×5 k-mesh, 10×10×10 k-mesh for the density of states): 8 s on 16 vCPUs (AMD EPYC)."]}}